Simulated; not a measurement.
{"formula": "PtS2", "space_group": "P-3m1", "property": "the electronic and static permittivities, Born charges and optical vibrations at Γ", "method": {"name": "the dielectric response, starting from the crystal as relaxed in revPBE", "program": "our DFT code", "run_in": "revPBE", "as_run": ["Our DFT code calculated the response to a field and the vibrations at Γ by perturbation theory in revPBE, for the relaxed crystal. The k-mesh may be coarse for the vibrations. It wasn't refined further, since a small error in their forces would change the static permittivity by under 4%."], "by_quantity": ["birefringence: revPBE, of the electrons alone, at long wavelengths; in size", "refractive index: revPBE, of the electrons alone, at long wavelengths"], "in_general": "Perturbation theory gives the electronic permittivity and, except in most magnets, the Born charges. Where it can't take the ground state's functional, another stands in. Harmonic vibrations give the ions' part. Against measurements, r²SCAN's electronic permittivity was typically 5% off (HSE06's 2%), at worst 31% high or 66% low, and the top frequency 3%. Across 120 crystals, r²SCAN's static permittivity was typically 4% off below 20, and 21% above. Our DFT code gives the electrons' response and force constants. A repeat uses VASP. Our own scripts take slopes where runs give only forces or Berry phases, impose symmetry and sum rules, find the modes, and apply Gonze and Lee's formulas."}, "notes": ["Our DFT code calculated the response to a field and the vibrations at Γ by perturbation theory in revPBE, for the relaxed crystal. The k-mesh may be coarse for the vibrations. It wasn't refined further, since a small error in their forces would change the static permittivity by under 4%."], "caution": "Some of these results are doubtful; see the notes after them.", "structure": {"cell": {"a": 3.594, "c": 8.19}, "sites": [["Pt", "1a", 0, 0, 0], ["S", "2d", "1/3", "2/3", 0.1501]], "relaxed_in": "revPBE", "starting_structure": "a measured one from the Crystallography Open Database"}, "values": {"electronic_permittivity": 7.41, "static_permittivity": 8.0, "refractive_index": 2.722, "birefringence": 1.694, "lowest_optical_vibration_at_Γ_in_cm⁻¹": 283, "highest_vibration_at_Γ_without_the_longitudinal_shift_in_cm⁻¹": 320, "highest_vibration_at_Γ_with_the_longitudinal_shift_in_cm⁻¹": 320}, "notes_on_the_results": {"notes": ["Electronic permittivity ε∞, with the ions held: 10.03 in the plane of a and b and 2.17 along c, with a mean of 7.41. Well below the gap and above the vibrations, the mean gives a refractive index of 2.722, and the birefringence is 1.694, with the lower index for a field along c.", "Born charges in e, as means over directions: Pt +1.76 (principal values 0.00, +2.65 and +2.65), S −0.88 (principal values −1.32, −1.32 and 0.00).", "Static permittivity, with the ions free and the cell held: 10.9 in the plane of a and b and 2.17 along c, with a mean of 7.99. Of the 0.58 that the ions add to the mean, 0.58 comes from the vibration at 300 cm⁻¹ (kinetic energy 75% S and 25% Pt). The polar vibrations' mean frequency, weighted by what each adds and taken over inverse squares, is 300 cm⁻¹.", "Optical vibrations at Γ, without the longitudinal shift, in cm⁻¹: 283 (×2), 300* (×2), 314*, 320. Those marked * are infrared-active. The lowest one's kinetic energy is 100% S, and the highest one's 100% S. With the field that a long polar wave brings, the polar vibrations reach 314 cm⁻¹ at most, so the highest frequency is still the 320 of one that isn't polar."], "on_the_method": {"caveats": ["Its layers, chains or molecules are all but unbound in this functional, so its volume probably depends on where the relaxation stopped."]}}, "run_times": {"this_calculation": ["Our DFT code, revPBE DFPT Γ-point phonons, permittivity and Born charges with their ground state (3 atoms, 243 k-points, 400-point k-mesh for the field's response in a reduced basis): 27 s on 4 vCPUs (AMD EPYC)."]}}